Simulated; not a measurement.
{"formula": "ZnSnAs2", "space_group": "I-42d", "property": "sound speeds, the Debye temperature, and rough estimates of the thermal conductivity", "method": {"name": "Christoffel's equation for sound, starting from the crystal as relaxed in r²SCAN+rVV10", "program": "dft", "run_in": "r²SCAN+rVV10", "by_quantity": ["Debye temperature, longitudinal speed of sound, transverse speed of sound: r²SCAN+rVV10, from the elastic constants"], "in_general": "The elastic constants, from strained cells in the ground state's own method, give the speeds and the Debye temperature. Cahill's model gives the conductivity of a glass, and Slack's formula a rough one for the crystal, with no scattering calculated and the anharmonicity guessed from Poisson's ratio. In our test on 51 measured crystals, with r²SCAN's elastic constants, Slack's was typically off by a factor of 2.6, either way. The ground state's own program gives the stresses. Our own scripts fit the elastic constants to them, and apply the published formulas."}, "values": {"longitudinal_sound_speed_of_a_polycrystal_in_km/s": 4.5, "shear_sound_speed_of_a_polycrystal_in_km/s": 2.53, "Debye_mean_of_the_sound_speeds_in_km/s": 2.79, "highest_sound_speed_in_any_direction_in_km/s": 4.8, "lowest_sound_speed_in_any_direction_in_km/s": 2.03, "acoustic_impedance_of_a_polycrystal_in_MRayl": 25.0, "Debye_temperature_from_the_elastic_constants_in_K": 284, "least_lattice_thermal_conductivity_at_300_K_by_Cahill's_model_in_W/(m_K)": 0.59, "lattice_thermal_conductivity_at_300_K_by_Slack's_formula_in_W/(m_K)": 5.9}, "structure": {"cell": {"a": 5.84, "c": 11.715}, "sites": [["Zn", "4a", 0, 0, 0], ["Sn", "4b", 0, 0, 0.5], ["As", "8d", 0.2262, 0.25, 0.125]], "relaxed_in": "r²SCAN+rVV10", "starting_structure": "a measured one from the Crystallography Open Database"}, "notes_on_the_results": {"notes": ["Sound, from the elastic constants by the DFT code's r²SCAN+rVV10: in a polycrystal 4.50 km/s lengthwise and 2.53 in shear, from a bulk modulus of 64.8 GPa, a shear modulus of 35.6 GPa and a density of 5.55 g/cm³. Its acoustic impedance is 25.0 MRayl.", "The three waves' speeds in km/s are 4.14, 2.92 and 2.91 along a; 4.19, 2.91 and 2.91 along c. Over all directions they range from 2.03 to 4.80.", "Debye temperature: 284 K, from a mean speed of 2.79 km/s, which is over the single crystal's directions and weights the slowest waves most.", "Cahill's model gives 0.59 W/(m K) at 300 K for the conductivity that its lattice would have as a glass, which is roughly the least that it could have.", "Slack's formula gives 5.9 W/(m K) at 300 K, for 8 atoms in the primitive cell and a Grüneisen parameter of 1.59, which is only guessed from Poisson's ratio, 0.27. No scattering of phonons was calculated."]}, "run_times": {"this_calculation": ["r²SCAN+rVV10 relaxation in a fixed cell for the elastic constants, 4 runs (8 atoms, 12×12×12 k-mesh): from 5.3 min (5 steps) to 14 min (6 steps) on 16 vCPUs (Intel Xeon), summing to 39 min."]}}